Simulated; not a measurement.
{"formula": "SrMgPd2In4", "space_group": "Amm2", "property": "Bader charges", "method": {"name": "r²SCAN, with Bader's analysis of the density", "program": "our DFT code", "known_error": "In our tests on over 100 crystals, our DFT code's and VASP's mean charges of an element differed by 0.01 e in the median, and by about 0.3 e at most, in perchlorates, where our DFT code's match a calculation with all the electrons."}, "notes": ["Sites are numbered by element in the order of the structure's list, and are given only where an element's atoms differ by 0.05 e or more.", "A Bader charge is not an oxidation state: in a salt it's usually smaller, and in an alloy it also counts how the atoms share the space.", "Our own script averages the atoms' charges, and gives any maximum of the density on a bond between two like atoms of a non-metal or metalloid to those atoms.", "Electrons between the atoms, as in an electride, count as an atom's unless the density has a maximum there."], "structure": {"cell": {"a": 7.935, "b": 4.467, "c": 10.19}, "sites": [["Sr", "2a", 0, 0, 0], ["Mg", "2b", 0.5, 0, 0.1295], ["Pd", "2a", 0, 0, 0.2843], ["Pd", "2b", 0.5, 0, 0.8539], ["In", "4c", 0.2091, 0, 0.7074], ["In", "4c", 0.3105, 0, 0.4171]], "relaxed_in": "r²SCAN", "starting_structure": "a calculated one from the Open Quantum Materials Database"}, "values": {"mean_charges_e": {"Sr": 1.33, "Mg": 1.48, "Pd": -1.24, "In": -0.08}, "charges_of_unlike_sites_e": {"Pd1": -1.04, "Pd2": -1.44, "In1": -0.14, "In2": -0.03}, "mean_basin_volumes_Å3": {"Sr": 18.5, "Mg": 8.7, "Pd": 25.5, "In": 25.6}}, "ground_state": {"method": "r²SCAN", "program": "our DFT code", "energy_above_hull_meV_per_atom": 65, "magnetic_order": "none"}, "run_times": {"this_property": ["Our DFT code, r²SCAN single point with Bader charges (8 atoms, 540 k-points): 44 s on 4 vCPUs (AMD EPYC)."]}}